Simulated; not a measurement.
{"formula": "C16H10O4", "space_group": "P-1", "property": "Bader charges", "method": {"name": "r²SCAN+rVV10, with Bader's analysis of the density", "program": "our DFT code", "known_error": "In our tests on over 100 crystals, our DFT code's and VASP's mean charges of an element differed by 0.01 e in the median, and by about 0.3 e at most, in perchlorates, where our DFT code's match a calculation with all the electrons."}, "notes": ["Sites are numbered by element in the order of the structure's list, and are given only where an element's atoms differ by 0.05 e or more.", "A Bader charge is not an oxidation state: in a salt it's usually smaller, and in an alloy it also counts how the atoms share the space.", "Our own script averages the atoms' charges, and gives any maximum of the density on a bond between two like atoms of a non-metal or metalloid to those atoms.", "The remaining notes are on the crystal's structure and ground state.", "In a crystal of molecules, the gap in r²SCAN+rVV10 was typically 35 to 45% narrower than by G₀W₀ in our tests."], "structure": {"cell": {"a": 6.71, "b": 7.576, "c": 10.994, "alpha": 77.31, "beta": 78.85, "gamma": 88.07}, "sites": [["C", "2i", 0.016, 0.3899, 0.3564], ["C", "2i", 0.0317, 0.0968, 0.155], ["C", "2i", 0.0288, 0.3987, 0.832], ["C", "2i", 0.0408, 0.7907, 0.4487], ["C", "2i", 0.0437, 0.6992, 0.0395], ["C", "2i", 0.0947, 0.1925, 0.0276], ["C", "2i", 0.099, 0.4829, 0.2373], ["C", "2i", 0.1655, 0.8874, 0.7891], ["C", "2i", 0.1867, 0.5912, 0.5875], ["C", "2i", 0.2365, 0.3816, 0.7746], ["C", "2i", 0.2481, 0.6878, 0.9771], ["C", "2i", 0.2999, 0.181, 0.967], ["C", "2i", 0.3023, 0.7823, 0.8548], ["C", "2i", 0.3157, 0.4798, 0.6499], ["C", "2i", 0.3682, 0.2703, 0.8449], ["C", "2i", 0.4687, 0.9045, 0.6582], ["H", "2i", 0.0104, 0.254, 0.6281], ["H", "2i", 0.0643, 0.9369, 0.4271], ["H", "2i", 0.1412, 0.0173, 0.2038], ["H", "2i", 0.255, 0.459, 0.197], ["H", "2i", 0.3592, 0.6069, 0.0233], ["H", "2i", 0.402, 0.1002, 0.0215], ["H", "2i", 0.4745, 0.4672, 0.6093], ["H", "2i", 0.4338, 0.9759, 0.3613], ["H", "2i", 0.4933, 0.1727, 0.4161], ["H", "2i", 0.5262, 0.2611, 0.7996], ["O", "2i", 0.1064, 0.2615, 0.4362], ["O", "2i", 0.2283, 0.7036, 0.4698], ["O", "2i", 0.2612, 0.9607, 0.6677], ["O", "2i", 0.4891, 0.791, 0.7777]], "relaxed_in": "r²SCAN+rVV10", "starting_structure": "a measured one from the Crystallography Open Database"}, "values": {"mean_charges_e": {"C": 0.24, "H": 0.07, "O": -1.13}, "charges_of_unlike_sites_e": {"C1": 0.45, "C2": 0.05, "C3": 0.0, "C4": 0.94, "C5": 0.01, "C6": 0.02, "C7": 0.03, "C8": 0.46, "C9": 0.44, "C10": 0.0, "C11": 0.04, "C12": -0.03, "C13": 0.46, "C14": 0.02, "C15": -0.04, "C16": 0.95, "H1": 0.09, "H2": 0.07, "H3": 0.05, "H4": 0.09, "H5": 0.07, "H6": 0.05, "H7": 0.08, "H8": 0.07, "H9": 0.08, "H10": 0.03}, "mean_basin_volumes_Å3": {"C": 9.2, "H": 6.2, "O": 14.4}}, "ground_state": {"method": "r²SCAN+rVV10", "program": "our DFT code", "energy_above_hull_meV_per_atom": 271, "magnetic_order": "none"}, "notes_on_the_results": {"notes": ["The remaining notes are on the crystal's structure and ground state.", "Its volume ends 7% smaller than in the measured structure from which it began. The calculation leaves out thermal and zero-point expansion."]}, "run_times": {"this_property": ["Our DFT code, r²SCAN+rVV10 single point with Bader charges (60 atoms, 80 k-points): 75 s on 16 vCPUs (Intel Xeon)."]}}